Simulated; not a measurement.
{"formula": "RbH5", "space_group": "C2/m", "property": "effective masses", "method": {"name": "r²SCAN without spin–orbit coupling or phonons, as the bare bands' conductivity masses, averaged over each edge's carriers at 300 K", "program": "The DFT code and BoltzTraP2 26.3.1", "known_error": "In our tests against HSE06 with spin–orbit coupling, r²SCAN's mean masses were 8% off for the electrons of 12 semiconductors and 13% off for the holes of nine, which were mostly too light."}, "notes": ["A carrier's mass is the harmonic mean over directions.", "The distance to the next band is the least at one k-point, among the states within 0.1 eV of the edge.", "Coordinates of k are in the reciprocal axes of the conventional cell.", "The remaining notes are on the crystal's structure and ground state.", "The gap in r²SCAN is typically 20 to 30% too narrow, by our tests."], "structure": {"cell": {"a": 7.776, "b": 5.054, "c": 4.887, "beta": 126.65}, "sites": [["Rb", "2a", 0, 0, 0], ["H", "2d", 0, 0.5, 0.5], ["H", "4i", 0.2726, 0, 0.7471], ["H", "4i", 0.3423, 0, 0.684]], "relaxed_in": "r²SCAN", "starting_structure": "a calculated one from the Alexandria database"}, "values": {"electron_mass_mₑ": 0.51, "electron_masses_by_direction_mₑ": {"at 13° from [10−1]": 0.25, "along b": 0.86, "at 18° from [101]": 1.5}, "electron_density_of_states_mass_mₑ": 1.3, "effective_density_of_conduction_states_at_300_K_per_cm3": 3.7e+19, "conduction_bottom_at": "zone-boundary point k = (0.5, 0.5, 0)", "distance_to_the_next_conduction_band_eV": 2.12, "hole_mass_mₑ": 1.1, "hole_masses_by_direction_mₑ": {"at 6° from [10−1]": 0.49, "along b": 2.5, "at 24° from [101]": 5.8}, "hole_density_of_states_mass_mₑ": 2.7, "effective_density_of_valence_states_at_300_K_per_cm3": 1.1e+20, "valence_top_at": "Γ", "distance_to_the_next_valence_band_eV": "over 3"}, "ground_state": {"method": "r²SCAN", "program": "dft", "energy_above_hull_meV_per_atom": 57, "magnetic_order": "none"}, "notes_on_the_results": {"notes": ["Holes, whose edge lies at Γ: 0.49 mₑ at 6° from [10−1], 2.54 along b and 5.82 at 24° from [101], with a harmonic mean of 1.15. Their density-of-states mass, with all bands and valleys, is 2.69 mₑ. At the edge's own wavevector, the next band lies 6.58 eV lower. Among the states within 0.1 eV of the edge, that vertical distance falls to about 6.49 eV."]}, "run_times": {"this_property": ["r²SCAN single point with band energies, 6 runs (6 atoms, 5×5×5 k-mesh): from 5 s (bands at 1 k-point) to 9 s (bands at 320 k-points) on 4 vCPUs (Intel Xeon), summing to 42 s.", "BoltzTraP2, band interpolation and Boltzmann transport (6 atoms, 2 bands, 729 irreducible k-points): 12 s on 4 vCPUs (Intel Xeon).", "Together these used 3.6 vCPU-minutes."]}}